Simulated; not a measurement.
{"formula": "PbO2", "space_group": "P4_2/mnm", "property": "relaxed structure and formation energy", "method": {"name": "r²SCAN", "program": "dft", "known_error": "On oxides and halides in our tests, it missed measured formation enthalpies by 0.07 eV per atom and volumes by 1% on average. Its competing phases and elements may have used any of our builds. Put on one zero, their energies agreed within 0.13 meV per atom in nine of ten, but about one magnetic run in fifty ended in another state."}, "notes": ["The hull is built from a list of measured and predicted phases of these elements, in the same method. Most of those were relaxed by a learned potential and then loosely by DFT, which in a few left the potential's cell as it was.", "Without spin–orbit coupling, which lowers free atoms of Tl, Pb, Bi and Po, the cohesive energy is too high.", "The formation energy is relative to fcc Pb and O₂ molecules."], "caution": "Some of these results are doubtful; see the notes after them.", "values": {"formation_energy_eV_per_atom": -0.964, "energy_above_hull_meV_per_atom": 0, "cohesive_energy_eV_per_atom": 3.8, "band_gap_eV": 0.0, "states_at_fermi_level_per_eV_per_atom": 0.04, "unenhanced_sommerfeld_coefficient_mJ_per_K2_per_mol_of_atoms": 0.1, "density_g_per_cm3": 9.39, "volume_Å3_per_atom": 14.1, "magnetic_order": "none", "formation_energy_with_spin_orbit_eV_per_atom": -0.877, "band_gap_with_spin_orbit_eV": 0.0, "states_at_fermi_level_with_spin_orbit_per_eV_per_atom": 0.04, "dimensions_of_bonding": 3, "is_polar": false, "nearest_neighbours_Å": {"Pb–O": 2.17}, "neighbours": {"Pb": "6 O (2 at 2.17 and 4 at 2.18 Å) [PbO₆ octahedron, angles 77 to 103°]", "O": "3 Pb (1 at 2.17 and 2 at 2.18 Å)"}, "shortest_distances_of_other_pairs_Å": {"Pb–Pb": 3.4}, "lowest_mixture_of_other_formulas": [{"formula": "Pb2O3", "space_group": "P2_1/c", "share_of_atoms": 0.833, "formation_energy_eV_per_atom": -1.097, "structure_is_from": "the Materials Project"}, {"formula": "O2", "space_group": "C2/m", "share_of_atoms": 0.167, "formation_energy_eV_per_atom": -0.028, "structure_is_from": "the Materials Project"}], "energy_above_that_mixture_meV_per_atom": -45}, "measured": ["Measured at an unlisted temperature: a = 4.958 Å and c = 3.388 Å (Bolzan et al., Acta Crystallographica B, 1997; COD 9014175). The relaxed volume is 1.6% larger. In the measured cell, the relaxed fractional coordinates put every atom within 0.01 Å of its measured place.", "The measured enthalpy of formation is −0.948 eV per atom, at room temperature, taken here to be of the form with space group P4_2/mnm (quoted by Friedrich et al., arXiv:1811.08952, 2018).", "The measured heat capacity is 20.39 J/(K·mol of atoms), at 298 K (assessed by Robie and Hemingway, U.S. Geological Survey Bulletin 2131, 1995).", "The measured standard entropy is 23.93 J/(K·mol of atoms), at 298 K (assessed by Robie and Hemingway, U.S. Geological Survey Bulletin 2131, 1995).", "The measured highest Raman-active phonon that isn't an LO mode is 653 cm⁻¹, by Raman spectroscopy (Burgio et al., Analyst, 2001).", "A measured enthalpy of formation is usually for about 298 K, and from the elements in their standard states. It includes zero-point motion and the heat that the compound and its elements take up from 0 K, which a calculated formation energy leaves out.", "Measured: cohesive energy 970.7 kJ/mol (standard enthalpy of atomisation at 298 K).", "Measured: cohesive energy 970.7 kJ/mol, or 3.354 eV per atom (standard enthalpy of atomisation at 298 K).", "Measured: cohesive energy 970.7 kJ/mol (298 K).", "Measured: density 9.37 g/cm³ (tetragonal).", "Measured: density 9.64 g/cm³ (plattnerite).", "Measured: density 9.643 g/cm³ (plattnerite (tetragonal, C4)).", "Measured: formation enthalpy -277 kJ/mol, or -0.957 eV/atom (tetragonal).", "Measured: formation enthalpy -277.4 kJ/mol (plattnerite, 298.15 K).", "Measured: optical gap 1.7 eV (β).", "Measured: volume 13.88 Å³/atom (diffraction).", "Measured: volume 13.87 Å³/atom (diffraction)."], "structure": {"cell": {"a": 4.987, "c": 3.403}, "sites": [["Pb", "2a", 0, 0, 0], ["O", "4f", 0.3073, 0.3073, 0]], "relaxed_in": "r²SCAN", "before_relaxation": {"source": "a calculated one from the Open Quantum Materials Database", "space_group": "Pnnm", "cell": {"a": 4.901, "b": 4.965, "c": 3.44}, "sites": [["Pb", "2a", 0, 0, 0], ["O", "4g", 0.3513, 0.2669, 0]]}}, "notes_on_the_results": {"notes": ["DFT reaches this structure both by itself and after a learned potential has taken the relaxation's first steps. No distortion of lower symmetry was looked for, except any that an order of spins or orbitals brings, so the crystal may be unstable against one.", "The values with spin–orbit coupling rest on a further run, with no atom moved. All the others leave it out. In our tests on four compounds of Pb, formation energies lay 0.12 eV per atom below measured enthalpies on average without the coupling, and 0.03 below with it. The coupling's change in the states at the Fermi level is only rough, above all near a band's edge, since its tetrahedra aren't corrected for the bands' curvature. The states vary steeply with energy near the Fermi level, so their average can be far from the density at that level itself.", "The states at the Fermi level are averaged over about 0.1 eV. Its bands overlap so little that this average may be what gives it most of them, so they and the Sommerfeld coefficient are only rough.", "The crystal's relaxation began in space group Pnnm with 6 atoms in the primitive cell, and ended within 0.03 Å of the higher symmetry of space group P4_2/mnm.", "Through its 6 O, Pb shares edges with 2 Pb, and corners with 8 Pb (Pb–O–Pb 129°).", "Another structure of this formula, a measured one (COD 9009091) in space group Pbcn, lies 2 meV per atom above the crystal, which counts as a tie, and its volume is about 3% smaller.", "The relaxed crystal is itself among the listed phases, one from the Materials Project, and the Materials Project or the COD lists a sample in its space group.", "No moments survive from a start with parallel spins.", "Any gap is under 0.05 eV, as the valence and conduction bands touch or nearly do.", "With spin–orbit coupling it has no gap, as the valence and conduction bands touch. Without it there is none, as they touch.", "Its bands, in r²SCAN, touch or overlap only slightly, and that functional can close a real gap."]}, "run_times": {"relaxation_and_ground_state": ["The learned potential PET-MAD, first guess at the structure, which DFT may not use (6 atoms): 12 s on 4 vCPUs (AMD EPYC).", "r²SCAN single point, 4 runs (6 atoms): from 5 s (128 k-points, spin-polarised, light settings) to 9 s (120 k-points, spin-polarised) on 4 vCPUs (AMD EPYC), summing to 25 s.", "r²SCAN relaxation, 3 runs (6 atoms): from 12 s (120 k-points, 5 steps) to 24 s (192 k-points, 10 steps) on 4 vCPUs (AMD EPYC), summing to 57 s.", "r²SCAN relaxation (6 atoms, 980 k-points, 5 steps): 10 s on 16 vCPUs (AMD EPYC).", "r²SCAN single point with band energies, 2 runs (6 atoms, 504 k-points): 6 s (bands at 427 k-points) and 8 s (bands at 1,376 k-points) on 16 vCPUs (AMD EPYC).", "r²SCAN single point with band energies, 2 runs (6 atoms, 504 k-points): 10 s (bands at 59 k-points) and 12 s (bands at 45 k-points) on 4 vCPUs (AMD EPYC).", "r²SCAN single point with density of states (6 atoms, 250 k-points, 2,000-point k-mesh for the density of states): 14 s on 4 vCPUs (AMD EPYC).", "r²SCAN+SOC single point with density of states (6 atoms, 250 k-points, 2,000-point k-mesh for the density of states): 26 s on 16 vCPUs (AMD EPYC).", "r²SCAN+SOC single point with band energies (6 atoms, 250 k-points, bands at 16 k-points): 12 s on 4 vCPUs (AMD EPYC).", "Together these used 23 vCPU-minutes."]}}